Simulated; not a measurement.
{"formula": "RbGeH", "space_group": "P2_1/m", "property": "band gap", "method": {"name": "HSE06, without phonons or spin–orbit coupling, but for the values that name the coupling", "program": "dft", "known_error": "In our tests on 150 semiconductors to which it gave 1 to 4 eV, HSE06 missed the measured gap by 0.3 eV on average, and was up to about 1 eV too narrow in ionic ones."}, "notes": ["HSE06's band edges were sought on its k-mesh, at points where the ground state's bands lie at or near their edges, and where its own levels pointed to a narrower gap. So a place that symmetry doesn't fix is usually taken from those bands, and is only rough.", "Coordinates of k are in the reciprocal axes of the conventional cell."], "values": {"band_gap_eV": 1.04, "gap_type": "indirect", "valence_top_at": "near k = (0.4, 0, 0.19)", "conduction_bottom_at": "near k = (0.15, 0, 0.36)", "least_direct_gap_eV": 1.14, "least_direct_gap_at": "near k = (0.22, 0, 0.33)", "band_gap_with_spin_orbit_eV": 1.04}, "structure": {"cell": {"a": 5.319, "b": 4.159, "c": 7.114, "beta": 110.43}, "sites": [["Rb", "2e", 0.1665, 0.25, 0.3012], ["Ge", "2e", 0.4235, 0.25, 0.8817], ["H", "2e", 0.1328, 0.25, 0.9024]], "relaxed_in": "r²SCAN+rVV10", "starting_structure": "a calculated one from the Open Quantum Materials Database"}, "ground_state": {"method": "r²SCAN+rVV10", "program": "dft", "energy_above_hull_meV_per_atom": 4, "band_gap_eV": 0.78, "magnetic_order": "none"}, "notes_on_the_results": {"notes": ["At their nearest, the two edges' k-points lie 0.30 Å⁻¹ apart.", "Spin–orbit coupling doesn't change the gap in r²SCAN on this structure, and so is taken not to change HSE06's."]}, "run_times": {"this_property": ["HSE06 single point with band energies (6 atoms, 96 k-points, bands at 5 k-points): 11 s on 16 vCPUs (AMD EPYC).", "r²SCAN single point, 2 runs (6 atoms): 5 s (72 k-points) and 9 s (270 k-points) on 4 vCPUs (AMD EPYC).", "r²SCAN single point with band energies (6 atoms, 150 k-points, bands at 258 k-points): 5 s on 16 vCPUs (AMD EPYC).", "r²SCAN single point with band energies, 2 runs (6 atoms, 150 k-points): 6 s (bands at 23 k-points) and 8 s (bands at 22 k-points) on 4 vCPUs (AMD EPYC).", "r²SCAN+SOC single point with band energies (6 atoms, 96 k-points, with a search for the band edges over many further k-points): 6 s on 16 vCPUs (AMD EPYC).", "Together these used 7.7 vCPU-minutes.", "Of these, the runs added for a study of the band edges with spin–orbit coupling (methods run: r²SCAN, r²SCAN+SOC) used 4.8 vCPU-minutes.", "A calculation may also rest on runs that weren't added for it."]}}